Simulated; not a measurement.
{"formula": "Sc3Fe2Co7", "space_group": "R-3m", "property": "Bader charges", "method": {"name": "r²SCAN, with Bader's analysis of the density", "program": "our DFT code", "known_error": "In our tests on over 100 crystals, our DFT code's and VASP's mean charges of an element differed by 0.01 e in the median, and by about 0.3 e at most, in perchlorates, where our DFT code's match a calculation with all the electrons."}, "notes": ["Sites are numbered by element in the order of the structure's list, and are given only where an element's atoms differ by 0.05 e or more.", "A Bader charge is not an oxidation state: in a salt it's usually smaller, and in an alloy it also counts how the atoms share the space.", "Our own script averages the atoms' charges, and gives any maximum of the density on a bond between two like atoms of a non-metal or metalloid to those atoms.", "Electrons between the atoms, as in an electride, count as an atom's unless the density has a maximum there.", "The remaining notes are on the crystal's structure and ground state.", "r²SCAN puts the magnetic metals Cr, Fe and Co too low in energy beside many of their compounds, so one that has been made can seem unstable, most of all where that element is among its competing phases.", "r²SCAN can give a metal moments that are too large, or that the real one lacks, and can choose the wrong order."], "structure": {"cell": {"a": 4.923, "c": 23.162}, "sites": [["Sc", "3a", 0, 0, 0], ["Sc", "6c", 0, 0, 0.1426], ["Fe", "6c", 0, 0, 0.3337], ["Co", "3b", 0, 0, 0.5], ["Co", "18h", 0.1653, 0.8347, 0.2494]], "relaxed_in": "r²SCAN", "starting_structure": "a calculated one from the Alexandria database"}, "values": {"mean_charges_e": {"Sc": 1.53, "Fe": -0.12, "Co": -0.62}, "charges_of_unlike_sites_e": {"Sc1": 1.59, "Sc2": 1.5, "Co1": -0.67, "Co2": -0.61}, "mean_basin_volumes_Å3": {"Sc": 10.8, "Fe": 13.2, "Co": 14.7}}, "ground_state": {"method": "r²SCAN", "program": "our DFT code", "energy_above_hull_meV_per_atom": 42, "magnetic_order": "ferromagnetic"}, "run_times": {"this_property": ["Our DFT code, r²SCAN single point with Bader charges (12 atoms, 675 k-points, spin-polarised): 43 s on 16 vCPUs (AMD EPYC)."]}}